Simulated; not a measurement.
{"formula": "KMnF3", "space_group": "I4/mcm", "property": "lattice thermal conductivity", "of": {"temperature_K": 300}, "method": {"name": "the phonons' Boltzmann equation with three-phonon, four-phonon and isotope scattering but none by spins, and wave-like tunnelling between branches, on forces from r²SCAN+U", "program": "The DFT code, phono3py 4.13 and FourPhonon 1.3, with our own scripts for the force constants", "known_error": "In our tests near 300 K, some in PBEsol, crystals that were too anharmonic for this method or had imaginary modes came out at 0.3 to 4 times the measured value."}, "notes": ["The crystal is taken as perfectly ordered, and any mixing of its elements on one kind of site, as in a solid solution, would usually lower the conductivity, and greatly if their masses differ widely.", "The forces are those of the antiferromagnetic state that was calculated, at 0 K. Heat that the spins carry is left out, and so is their scattering of phonons. That scattering would lower the lattice's part, above all where the spins are disordered. In our test at 300 K, MnF₂, MnO and MnTe, and NiO and Fe₂O₃ with a U, came out at 0.7 to 1.4 times their measured conductivities, but Cr₂O₃ at 3.4 times.", "An element's sites are numbered in the order in which the structure lists them.", "Wavevectors q are in the reciprocal axes of the conventional cell.", "The remaining notes are on the crystal's structure and ground state.", "In our tests on five chlorides and bromides, the gap in r²SCAN with a U was up to 1.5 eV too narrow. We have tested no fluoride, whose gap may be several eV too narrow.", "r²SCAN+U can choose the wrong magnetic order, or give one to a crystal that really has none."], "caution": "Some of these results are doubtful; see the notes after them.", "values": {"conductivity_W_per_m_K": null}, "structure": {"cell": {"a": 5.883, "c": 8.43}, "sites": [["K", "4b", 0, 0.5, 0.25], ["Mn", "4c", 0, 0, 0], ["F", "4a", 0, 0, 0.25], ["F", "8h", 0.2143, 0.7143, 0]], "relaxed_in": "r²SCAN+U (U = 1.7 eV on Mn)", "starting_structure": "a calculated one from the Materials Project"}, "ground_state": {"method": "r²SCAN+U", "program": "dft", "energy_above_hull_meV_per_atom": 0, "magnetic_order": "antiferromagnetic"}, "notes_on_the_results": {"notes": ["The conductivity isn't settled, since at 300 K the calculated widths of its phonons are on average 19.0% of their frequencies, counting none as over 100%, and we trust this perturbation theory only up to 8%. Without four-phonon scattering, whose calculated rates are unsure once they are so high, the mean width would be 11.0%. The fitted force constants give no imaginary phonon.", "The solution itself came to 1.15 W/(m K), as a mean over directions. That and the figures below may be far off, and count as no values. In our tests, crystals that were too anharmonic mostly came out at 0.4 to 0.9 times their measured conductivities, but CuI at 4 times. The force constants were fitted to the forces in 44 randomly displaced supercells, with Born charges found by perturbation theory with PBEsol+U, on the crystal as relaxed in that, with a U of 3.9 eV on Mn.", "By direction, the solution came to 1.10 W/(m K) in the plane of a and b, and 1.25 along c.", "The heat capacity is 2.57 MJ/(m³ K). In displacements as large as classical thermal motion's, the cubic forces are 26% of the harmonic ones. The strongest bonds set that figure, which says little of a loosely held atom. Over all the modes, most of which carry little heat, the phonons' widths are on average 19.0% of their frequencies, and would be 11.0% without four-phonon scattering. Four-phonon collisions make 32% of the scattering of those that carry the heat.", "Half of the heat is carried by phonons below 208 cm⁻¹, and nine tenths below 373, in a spectrum that reaches 505. Half is carried by free paths of over 0.61 nm, in modes that hold 14% of the heat capacity. Half is carried by phonons that are faster than 2.2 km/s, and half by those that live longer than 0.28 ps. These medians follow whichever modes still carry the heat, so more scattering can raise them.", "By frequency, in steps of 50 cm⁻¹ from zero, the shares of the heat are 7, 16, 8, 16, 21, 11, 4 and 13%, with 4% above 400. By branch, counted from the lowest at each wavevector, the first 6 carry 5, 7, 3, 2, 5 and 1%, and the other 24 together 77%.", "These are the 8 modes with the largest shares of the heat on this mesh of 810 wavevectors, each with its number of equivalent wavevectors, its frequency, speed and lifetime, and their joint share: branch 5 at q = (2/9, 1/9, 1/5), ×16, 82 cm⁻¹, 3.7 km/s, 0.54 ps, 0.9%; branch 2 at q = (2/9, 1/9, 0), ×8, 39 cm⁻¹, 2.8 km/s, 1.1 ps, 0.5%; branch 5 at q = (0, 0, 1/5), ×2, 47 cm⁻¹, 5.6 km/s, 0.61 ps, 0.5%; branch 22 at q = (2/9, 1/9, 4/5), ×16, 249 cm⁻¹, 3.4 km/s, 0.45 ps, 0.5%; branch 22 at q = (4/9, 1/3, 2/5), ×16, 239 cm⁻¹, 3.5 km/s, 0.44 ps, 0.5%; branch 5 at q = (1/9, 0, 1/5), ×8, 57 cm⁻¹, 5.1 km/s, 0.22 ps, 0.5%; branch 5 at q = (1/9, 1/9, 1/5), ×8, 65 cm⁻¹, 4.8 km/s, 0.28 ps, 0.4%; branch 2 at q = (2/9, 1/9, 1/5), ×16, 45 cm⁻¹, 2.6 km/s, 0.52 ps, 0.4%. The modes nearest Γ also stand for the longer waves that the mesh misses, so their shares, and those of the lowest frequencies, depend on the mesh. The four-phonon rates are sampled at random, so the lifetime and share of a mode that is scattered mostly that way can be far off.", "It would be 43% higher without four-phonon scattering, the same with one isotope of each element, and the same by relaxation times, which treat every collision as resisting the flow. Tunnelling between modes gives 49% of it, or 0.57 W/(m K), which is left out of the shares of the heat above. In grains of 100 nm, whose walls scatter every phonon, it is 1.15 W/(m K), or 100% as much. That includes 0.57 W/(m K) of tunnelling, which was calculated again with the walls' scattering added to the modes' widths. Of the heat in those grains, tunnelling aside, half is carried below 208 cm⁻¹ and nine tenths below 374, and the lowest three branches carry 16%. With tunnelling, the conductivity within such a grain is 1.10 W/(m K) along a, 1.10 along b and 1.24 along c. Tunnelling isn't calculated again for the mean values without four-phonon scattering and with one isotope of each element, but is held at 0.57 W/(m K).", "By the fitted force constants, the lowest optical mode at Γ is 30 cm⁻¹, with 97% of its kinetic energy on F (54% on F1 and 43% on F2); and the lowest mode of the waves that double the cell, at q = (1/2, 1/2, 0), is 14 cm⁻¹, with 90% of its kinetic energy on F (46% on F1 and 44% on F2) and 10% on K. Under 40 cm⁻¹ the fit can be off by tens of cm⁻¹, and can hide a weak instability. A mode can be low because its atoms are heavy, so these shares needn't show which atom is held most loosely.", "At 300 K its phonons are strongly damped. Heat then also shifts their frequencies, which is left out, and can change the value by a third or more.", "In its harmonic spectrum, by frozen waves, a mode at Γ or on the zone's boundary is too soft, beside the calculation's noise, to be sure of its frequency or that it's real.", "The remaining notes are on the crystal's structure and ground state.", "The crystal's relaxation began in space group P4/mbm with 20 atoms in the primitive cell, and ended within 0.03 Å of the higher symmetry of space group I4/mcm."]}, "run_times": {"this_property": ["Drawing of randomly displaced supercells: 1 s on 4 vCPUs (AMD EPYC).", "r²SCAN+U single point, 48 runs (spin-polarised): from 7 s (60 atoms, 4 k-points) to 60 s (100 atoms, 6 k-points) on 16 vCPUs, summing to 21 min.", "PBEsol+U single point, 2 runs (spin-polarised): 12 s (10 atoms, 7×7×7 k-mesh) and 14 s (20 atoms, 36 k-points) on 4 vCPUs (Intel Xeon).", "PBEsol+U single point (20 atoms, 150 k-points, spin-polarised): 13 s on 16 vCPUs (Intel Xeon).", "PBEsol+U relaxation (20 atoms, 36 k-points, spin-polarised, 5 steps): 10 s on 16 vCPUs (Intel Xeon).", "PBEsol+U single point with band energies (10 atoms, 7×7×7 k-mesh, bands at 76 k-points, spin-polarised): 13 s on 16 vCPUs (Intel Xeon).", "PBEsol+U single point with band energies (10 atoms, 7×7×7 k-mesh, bands at 25 k-points, spin-polarised): 14 s on 4 vCPUs (Intel Xeon).", "PBEsol+U DFPT permittivity and Born charges with their ground state (10 atoms, 75 k-points, further k-points of its own for the field's response, spin-polarised): 13 s on 16 vCPUs (Intel Xeon).", "phono3py and FourPhonon, phonon Boltzmann transport with three-phonon scattering and randomly sampled four-phonon processes, after a fit of force constants to given forces (10 atoms, 810 three-phonon q-points): 2.1 min on 16 vCPUs (AMD EPYC).", "Together these used 6.3 vCPU-hours."]}}